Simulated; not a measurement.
{"formula": "ZnFe2F6", "space_group": "P4_2/mnm", "property": "orbital make-up of the electronic states", "method": {"name": "r²SCAN+U (U = 2.5 eV on Fe), with Löwdin's projections of the states", "program": "our DFT code", "known_error": "In our tests on eleven compounds of Cr to Ni, VASP's U, which acts on other orbitals than our DFT code's, gave the d states 1 to 9 points more of the valence edge, in one made the lowest empty state another band's, and moved the d states' centre up by up to 0.4 eV and the anion's p down by up to 0.6 in the five where those were compared, while another choice of orbitals often changes a share by 10 to 60% of itself."}, "notes": ["Our DFT code projects the states on free atoms' orbitals, made orthogonal by Löwdin's method, and our own script averages over energy, so counts and shares are approximate.", "A shell's centre is the mean energy of the middle 80% of its filled states, over all its element's atoms, and its marks are the means around their 10% and 90% points. Its count includes its share of the bonds, so a formally empty shell has one too.", "What a shell has below the lowest energy that is counted, as in the 2s bands of N, O and F, is left out, so its count can be short.", "In our tests against measurement (in arXiv:1505.05245 and arXiv:2007.11150), r²SCAN put the d states of Zn and Cd 1.6 to 3.2 eV too high.", "Energies are from the valence-band top, and states are counted down to −12 eV, or −17 for Zn 3d. A shell may have gaps between its marks, so its centre is a mean and needn't be a level. Weight in a distant band can pull a mark far out, and the centre too.", "The U lowers the filled states of the shell that it acts on and raises the empty ones, so these figures depend on its size.", "The shares of the highest filled and the lowest empty state are means over any states that are degenerate with them. Those within 0.3 eV can differ, since a flatter band nearby can outweigh that state.", "The remaining notes are on the crystal's structure and ground state.", "In our tests on five chlorides and bromides, the gap in r²SCAN with a U was up to 1.5 eV too narrow. We have tested no fluoride, whose gap may be several eV too narrow.", "r²SCAN+U can choose the wrong magnetic order, or give one to a crystal that really has none."], "caution": "Some of these results are doubtful; see the notes after them.", "values": {"filled_shells": {"Zn 3d": {"electrons_per_atom": 10.0, "centre_eV": -5.42, "lower_mark_eV": -7.1, "upper_mark_eV": -3.5}, "Fe 3d": {"electrons_per_atom": 6.1, "centre_eV": -3.26, "lower_mark_eV": -6.6, "upper_mark_eV": -0.4}, "F 2p": {"electrons_per_atom": 5.8, "centre_eV": -5.41, "lower_mark_eV": -7.3, "upper_mark_eV": -3.3}}, "shares_within_0.3_eV_of_the_valence_band_top_percent": {"Fe 3d": 94, "F 2p": 5, "the rest": 1}, "shares_within_0.3_eV_of_the_conduction_band_bottom_percent": {"F 2p": 3, "Fe 3d": 1, "the rest": 96}, "shares_of_the_highest_filled_state_percent": {"Fe 3d": 90, "F 2p": 8, "Zn 3d": 1, "the rest": 1}, "shares_of_the_lowest_empty_state_percent": {"Fe 3d": 1, "F 2p": 1, "the rest": 98}}, "structure": {"cell": {"a": 4.701, "c": 9.768}, "sites": [["Zn", "2a", 0, 0, 0], ["Fe", "4e", 0, 0, 0.3336], ["F", "4f", 0.2987, 0.2987, 0], ["F", "8j", 0.3022, 0.3022, 0.3373]], "relaxed_in": "r²SCAN+U (U = 2.5 eV on Fe)", "starting_structure": "a calculated one from the Alexandria database"}, "ground_state": {"method": "r²SCAN+U", "program": "our DFT code", "energy_above_hull_meV_per_atom": 4, "magnetic_order": "antiferromagnetic"}, "notes_on_the_results": {"notes": ["The rest of the states lies in shells that aren't named, such as most elements' outer s, or in no orbital, as between the atoms. At the conduction-band bottom it is so large that the named shells are a poor description. Most metals' empty p shells aren't projected on, so their neighbours' counts and shares take in part of that weight.", "The remaining notes are on the crystal's structure and ground state.", "The electrons with a U may settle in several states, and this is the lowest that a search found in this cell."]}, "run_times": {"this_property": ["Our DFT code, r²SCAN+U single point with density of states (18 atoms, 108 k-points, 864-point k-mesh for the density of states, spin-polarised): 62 s on 16 vCPUs (AMD EPYC)."]}}